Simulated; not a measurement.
{"material": "amorphous SiO₂/largely crystalline HfO₂ with an oxide layer of 75% Rb and 25% Ge", "family": "dipole layers between amorphous silica and largely crystalline hafnia", "design": {"dopant": "Rb", "codopant": "Ge", "share": 25}, "added_cations_1e14_per_cm2": {"Ge": 1.81, "Rb": 5.44}, "method": "Learned potentials made this structure. NEP89 quenched the two films, and PET-MAD relaxed them, and then, with every mass set to 25 u, melted the middle of the stack at 5000 K, held it at 3200 K for 4.5 ps, cooled it to 1400 K in 9 ps and then to 100 K, and relaxed it. r²SCAN at 500 eV (PAW, Γ point, dipole correction) then relaxed it for up to 12 steps, towards 0.12 eV/Å. Atoms tagged 0 stayed where the potentials put them, and those tagged 2 moved as one body. The undoped stacks' and crystalline oxides' values were calculated beforehand in the DFT code, with the same PAW files. A threshold shift is the vacuum step of a blank, which is the same stack with a layer of HfO₂, less this stack's.", "check_against_measurements": "This method missed its check: for six elements, differences between mean shifts were 0.32 V off, where 0.25 was allowed and predicting no change gives 0.44. That supports a large change's direction, and not its size. The other quantities are unchecked. No measured shift was compared for Ge. No measured shift was compared for Rb.", "limits": "There is no silicon channel, gate metal or fixed charge, and the layer was put at the interface by hand. The potentials have no explicit long-range electrostatics. PET-MAD's energies favour large dipoles more than r²SCAN's do, so it probably exaggerates differences between layers. The slab's free faces can set its gap. The melt's height is fixed by an assumed volume for each oxide, which the added thickness mostly repeats.", "note": "This is one small glass. Its step scatters from glass to glass by 0.6 to 1.2 V, depending on the layer, so only the mean of many is a prediction. A state's shares are as the DFT code divides it among the atoms, and another division would give other shares.", "zero_of_the_shifts": "The blank only adds HfO₂ to HfO₂, which should shift nothing, yet its vacuum step lies 0.26 ± 0.05 V from that of the stack with no layer, for an unknown cause. So the zero of these shifts is unsure by about that much, and those from the blank were mostly more negative than the measured ones.", "threshold_shift_of_all_cells_V": {"mean": -1.638, "standard_error": 0.102, "cells": 123, "mean_from_the_stack_with_no_layer": -1.373}, "r2SCAN": {"vacuum_step_hafnia_less_silica_eV": 0.061, "slab_gap_eV": 4.07, "highest_filled_state_shares": {"Si": 0.0, "O": 0.94, "Hf": 0.05, "Rb": 0.0, "Ge": 0.0}, "lowest_empty_state_shares": {"Si": 0.18, "O": 0.68, "Hf": 0.02, "Rb": 0.1, "Ge": 0.02}, "threshold_shift_V": -2.203, "largest_force_left_eV_per_angstrom": 0.106, "dopants": {"Ge": {"effective_coordination_number": 3.97, "oxygen_bond_angstrom": 1.757, "share_of_its_oxygens_on_Si": 0.29, "share_of_its_oxygens_on_Hf": 0.57}, "Rb": {"effective_coordination_number": 6.87, "oxygen_bond_angstrom": 2.96, "share_of_its_oxygens_on_Si": 0.64, "share_of_its_oxygens_on_Hf": 0.5}}, "Si_O_Si_bridges": 44, "oxygens_on_one_Si": 9, "O_O_bonds": 0}, "structure_from_the_learned_potentials": {"cell_angstrom": [10.5, 10.5, 29.0], "elements": "Si Si O O O Si O Si Si O O Si O O Si O O O O O O Si O O Si Si Si Si O O O Si O O O O Si O Si O O O O O Si O O O Si O O Si O Si O O Si O O O Si O Si O O O O O Si O Si O Hf O Hf O O O O O O O O O Hf Hf Hf Hf O O O O O O O Hf Hf Hf O O O O O Hf Hf O O O O Hf O Hf O O O Hf O Hf Hf O Hf O O Hf O O O O Hf Hf Hf O Hf O O O O O Hf O Hf O O O O Rb O O Rb Rb Rb Ge Rb O Rb O O Ge O", "tags": "110100111011100001001011010000100110001000000011011111000101111100111011111111111121212121222112112221222221222212122122121212212121112121111222111111111111111", "positions_angstrom": [[0.93, 6.54, 16.744], [5.723, 7.538, 9.37], [6.332, 1.3, 5.089], [3.917, 3.866, 10.672], [5.314, 8.679, 8.297], [4.929, 1.329, 5.943], [4.293, 1.584, 11.648], [8.016, 3.023, 10.213], [1.104, 0.208, 12.883], [9.841, 3.925, 6.817], [5.76, 3.71, 12.548], [7.241, 0.365, 12.877], [1.116, 3.546, 11.243], [1.359, 10.039, 5.336], [8.41, 9.022, 7.284], [3.289, 8.158, 5.516], [5.456, 6.79, 6.313], [8.178, 3.994, 11.536], [3.045, 9.826, 7.529], [9.927, 9.384, 6.855], [4.514, 6.621, 9.917], [8.284, 3.799, 7.278], [1.99, 1.346, 10.077], [1.466, 0.843, 14.335], [10.483, 0.13, 5.981], [9.236, 8.737, 13.044], [7.74, 1.018, 5.864], [6.879, 6.454, 7.007], [4.402, 2.863, 6.023], [0.426, 1.409, 6.851], [0.332, 1.24, 11.932], [3.821, 6.833, 6.296], [3.861, 0.31, 5.253], [7.857, 4.556, 14.042], [10.094, 6.821, 15.909], [8.003, 7.577, 6.679], [0.567, 2.962, 7.243], [3.082, 6.84, 7.774], [0.542, 2.196, 10.421], [7.867, 2.301, 6.85], [8.279, 9.181, 8.876], [9.19, 0.723, 5.11], [6.716, 6.516, 8.626], [3.444, 5.372, 5.669], [4.472, 10.071, 8.302], [1.948, 3.514, 6.668], [7.343, 0.031, 11.25], [4.116, 10.303, 9.858], [2.856, 9.693, 5.899], [8.684, 7.434, 13.783], [7.506, 1.948, 13.174], [3.443, 5.795, 8.967], [6.54, 8.178, 10.601], [7.368, 3.562, 12.902], [8.104, 3.951, 8.87], [0.556, 2.949, 8.861], [3.469, 4.04, 6.619], [0.285, 9.279, 13.154], [7.447, 10.14, 6.646], [0.833, 5.167, 17.652], [5.103, 2.929, 11.252], [2.497, 10.235, 12.091], [2.464, 4.477, 11.238], [2.668, 5.148, 12.63], [3.98, 4.497, 8.124], [5.157, 0.792, 7.477], [2.186, 5.524, 9.94], [6.414, 2.578, 10.302], [3.18, 0.641, 10.902], [7.414, 4.981, 6.582], [7.839, 9.185, 10.476], [9.021, 8.538, 11.384], [7.704, 6.595, 19.762], [9.54, 7.757, 20.279], [7.893, 1.443, 19.755], [9.522, 2.787, 20.293], [2.326, 2.775, 16.202], [8.639, 4.677, 16.66], [7.494, 7.473, 17.994], [1.985, 10.312, 16.942], [6.049, 5.395, 19.724], [4.423, 10.138, 18.728], [2.478, 9.559, 23.902], [2.437, 7.902, 20.192], [2.476, 2.875, 22.376], [2.544, 3.73, 18.234], [5.975, 8.124, 22.382], [4.29, 6.625, 16.328], [4.226, 6.72, 21.896], [9.397, 5.394, 19.498], [9.477, 9.555, 23.907], [7.726, 9.242, 22.089], [2.475, 1.499, 23.849], [1.1, 7.68, 17.976], [8.085, 2.495, 18.105], [4.228, 0.209, 23.474], [2.626, 9.208, 18.546], [8.155, 6.069, 15.417], [2.476, 6.749, 23.852], [0.726, 9.242, 22.086], [0.729, 6.721, 21.895], [6.288, 9.62, 16.352], [0.726, 3.992, 22.084], [5.976, 2.876, 22.377], [7.727, 0.208, 23.475], [2.474, 4.307, 23.903], [7.724, 6.722, 21.896], [2.454, 5.331, 19.751], [4.225, 1.471, 21.893], [7.727, 5.459, 23.475], [0.729, 1.47, 21.891], [9.476, 2.874, 22.376], [6.126, 6.183, 15.631], [5.978, 4.303, 23.906], [2.225, 0.149, 19.804], [4.226, 5.459, 23.477], [7.728, 1.47, 21.892], [6.1, 8.953, 18.287], [0.727, 5.458, 23.474], [9.477, 6.746, 23.849], [0.641, 1.414, 19.839], [4.227, 3.993, 22.088], [7.115, 10.321, 19.062], [9.476, 8.124, 22.38], [9.646, 0.296, 19.48], [4.229, 9.245, 22.085], [9.476, 1.494, 23.845], [5.876, 10.254, 13.497], [2.477, 8.125, 22.379], [4.181, 1.389, 19.767], [0.727, 0.209, 23.472], [4.15, 0.752, 15.34], [4.307, 6.294, 19.708], [4.238, 7.71, 18.025], [5.976, 9.553, 23.911], [5.973, 2.233, 20.255], [9.477, 4.305, 23.904], [2.53, 2.691, 20.206], [9.523, 3.836, 18.241], [4.003, 5.166, 17.684], [0.692, 6.589, 19.774], [5.977, 1.493, 23.844], [7.727, 3.993, 22.086], [5.974, 6.744, 23.851], [4.292, 8.296, 14.988], [9.948, 5.99, 9.75], [4.04, 2.443, 18.163], [8.446, 10.057, 13.578], [2.297, 7.597, 13.277], [0.678, 3.764, 14.166], [9.385, 9.633, 16.977], [2.48, 1.095, 15.83], [5.592, 6.558, 12.782], [9.286, 2.038, 10.261], [6.002, 3.093, 16.453], [0.69, 2.668, 18.253], [2.295, 6.508, 15.851], [5.138, 9.824, 15.074], [5.92, 7.914, 20.185]]}, "structure_after_r2SCAN": {"cell_angstrom": [10.5, 10.5, 29.0], "elements": "Si Si O O O Si O Si Si O O Si O O Si O O O O O O Si O O Si Si Si Si O O O Si O O O O Si O Si O O O O O Si O O O Si O O Si O Si O O Si O O O Si O Si O O O O O Si O Si O Hf O Hf O O O O O O O O O Hf Hf Hf Hf O O O O O O O Hf Hf Hf O O O O O Hf Hf O O O O Hf O Hf O O O Hf O Hf Hf O Hf O O Hf O O O O Hf Hf Hf O Hf O O O O O Hf O Hf O O O O Rb O O Rb Rb Rb Ge Rb O Rb O O Ge O", "tags": "110100111011100001001011010000100110001000000011011111000101111100111011111111111121212121222112112221222221222212122122121212212121112121111222111111111111111", "positions_angstrom": [[1.196, 6.402, 16.421], [5.73, 7.548, 9.372], [6.332, 1.3, 5.089], [3.953, 3.856, 10.632], [5.314, 8.679, 8.297], [4.929, 1.329, 5.943], [4.302, 1.607, 11.651], [8.027, 2.995, 10.196], [1.141, 0.164, 12.82], [9.841, 3.925, 6.817], [5.811, 3.728, 12.523], [7.329, 0.376, 12.762], [1.141, 3.509, 11.229], [1.359, 10.039, 5.336], [8.41, 9.022, 7.284], [3.289, 8.158, 5.516], [5.456, 6.79, 6.313], [8.206, 3.985, 11.493], [3.045, 9.826, 7.529], [9.927, 9.384, 6.855], [4.517, 6.633, 9.915], [8.284, 3.799, 7.278], [2.026, 1.35, 10.034], [1.508, 0.804, 14.26], [10.483, 0.13, 5.981], [9.28, 8.74, 13.013], [7.74, 1.018, 5.864], [6.879, 6.454, 7.007], [4.402, 2.863, 6.023], [0.426, 1.409, 6.851], [0.346, 1.174, 11.863], [3.821, 6.833, 6.296], [3.861, 0.31, 5.253], [7.97, 4.542, 14.009], [10.342, 6.715, 15.649], [8.003, 7.577, 6.679], [0.567, 2.962, 7.243], [3.082, 6.84, 7.774], [0.561, 2.167, 10.404], [7.867, 2.301, 6.85], [8.279, 9.181, 8.876], [9.19, 0.723, 5.11], [6.716, 6.516, 8.626], [3.444, 5.372, 5.669], [4.472, 10.071, 8.302], [1.948, 3.514, 6.668], [7.461, 0.084, 11.139], [4.151, 10.317, 9.852], [2.856, 9.693, 5.899], [8.692, 7.492, 13.797], [7.521, 1.948, 13.123], [3.448, 5.796, 8.97], [6.548, 8.208, 10.587], [7.426, 3.579, 12.891], [8.104, 3.951, 8.87], [0.556, 2.949, 8.861], [3.469, 4.04, 6.619], [0.354, 9.218, 13.096], [7.447, 10.14, 6.646], [1.098, 5.066, 17.398], [5.135, 2.936, 11.254], [2.534, 10.221, 12.029], [2.498, 4.432, 11.219], [2.701, 5.076, 12.616], [3.98, 4.497, 8.124], [5.157, 0.792, 7.477], [2.197, 5.506, 9.941], [6.426, 2.56, 10.285], [3.213, 0.664, 10.88], [7.414, 4.981, 6.582], [7.87, 9.183, 10.457], [9.029, 8.5, 11.366], [8.085, 6.393, 19.352], [9.911, 7.571, 19.838], [8.306, 1.161, 19.338], [9.904, 2.545, 19.88], [2.634, 2.777, 15.868], [8.86, 4.616, 16.553], [7.863, 7.184, 17.422], [2.246, 10.316, 16.769], [6.427, 5.222, 19.309], [4.835, 9.955, 18.326], [2.879, 9.355, 23.485], [2.846, 7.705, 19.8], [2.877, 2.67, 21.959], [2.891, 3.562, 17.896], [6.376, 7.919, 21.965], [4.426, 6.466, 15.986], [4.627, 6.516, 21.479], [9.74, 5.162, 19.265], [9.878, 9.351, 23.489], [8.127, 9.038, 21.672], [2.876, 1.294, 23.432], [1.497, 7.549, 17.598], [8.532, 2.199, 17.684], [4.629, 0.005, 23.056], [3.008, 9.049, 18.213], [8.3, 6.14, 15.52], [2.878, 6.545, 23.434], [1.127, 9.038, 21.669], [1.13, 6.517, 21.478], [6.53, 9.461, 15.945], [1.127, 3.788, 21.666], [6.377, 2.671, 21.959], [8.128, 0.004, 23.058], [2.875, 4.103, 23.486], [8.126, 6.518, 21.478], [2.809, 5.146, 19.423], [4.626, 1.267, 21.475], [8.128, 5.254, 23.058], [1.13, 1.266, 21.473], [9.878, 2.67, 21.959], [6.23, 6.086, 15.372], [6.379, 4.099, 23.488], [2.681, -0.052, 19.531], [4.627, 5.254, 23.06], [8.129, 1.266, 21.474], [6.461, 8.748, 17.849], [1.128, 5.254, 23.057], [9.878, 6.541, 23.432], [1.067, 1.185, 19.431], [4.628, 3.789, 21.671], [7.613, 10.038, 18.537], [9.878, 7.92, 21.963], [10.086, 0.052, 19.1], [4.631, 9.041, 21.668], [9.878, 1.29, 23.428], [5.973, 10.134, 13.221], [2.879, 7.921, 21.962], [4.573, 1.202, 19.357], [1.128, 0.005, 23.055], [4.32, 0.667, 15.047], [4.654, 6.109, 19.317], [4.561, 7.545, 17.671], [6.377, 9.348, 23.493], [6.39, 1.981, 19.799], [9.878, 4.101, 23.486], [2.914, 2.506, 19.804], [9.87, 3.629, 17.968], [4.301, 5.018, 17.372], [1.053, 6.392, 19.381], [6.379, 1.289, 23.426], [8.128, 3.789, 21.669], [6.375, 6.54, 23.434], [4.365, 8.22, 14.756], [9.93, 5.884, 10.08], [4.357, 2.243, 17.75], [8.562, 10.125, 13.482], [2.455, 7.578, 12.944], [0.706, 3.773, 14.125], [9.79, 9.668, 16.487], [2.701, 1.07, 15.611], [5.89, 6.568, 12.712], [9.305, 2.023, 10.226], [6.373, 3.024, 16.208], [1.054, 2.491, 17.871], [2.473, 6.243, 15.444], [5.26, 9.714, 14.8], [6.365, 7.736, 19.738]]}, "run_times": ["melt and quench of 2 cells with the learned potential PET-MAD, 64 runs (159 atoms): 2,054 to 6,371 s each on 4 vCPUs (AMD EPYC, Intel Xeon).", "r²SCAN relaxation, 125 runs (159 atoms): 105 to 773 s each on 16 vCPUs (AMD EPYC, Intel Xeon).", "HSE06 single point, 4 runs (159 atoms): 440 to 1,208 s each on 16 vCPUs (AMD EPYC, Intel Xeon)."]}